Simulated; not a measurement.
{"formula": "Sr4Te2SeS", "space_group": "P2/m", "property": "large polarons", "method": {"name": "r²SCAN+rVV10, by Fröhlich's model and Feynman's solution of it, from the band masses, the Born charges and the vibrations at Γ, with the response to a field in r²SCAN", "program": "dft", "known_error": "In our tests on six simple semiconductors and halides, the electrons' coupling lay within 20% of the value that follows from measurements in five (listed by Devreese, arXiv:cond-mat/0004497) and was half of it in CuCl (whose measured phonon we took from memory), and holes, edges of d or f bands and compounds of Pb, Bi or Po weren't tested."}, "notes": ["Spin–orbit coupling is left out. Where an edge is made of the levels of Te or Se, other than s levels, it can change that carrier's mass severalfold, and the other values change with the mass.", "Masses are in electron masses, at the polar phonons' energy from each band edge, and α is the Fröhlich coupling. The model leaves out short-range forces, which can trap a carrier whatever its α.", "Here k is in the reciprocal vectors of the cell that is given.", "The remaining notes are on the crystal's structure and ground state.", "The gap in r²SCAN+rVV10 is typically 20 to 30% too narrow, by our tests.", "With spin–orbit coupling a gap in r²SCAN+rVV10 is usually too narrow, so it needn't be nearer the real one than the gap without."], "values": {"electron_frohlich_coupling": null, "electron_polaron_binding_meV": null, "electron_polaron_mass_m_e": null, "hole_frohlich_coupling": 1.89, "hole_polaron_binding_meV": 49, "hole_polaron_mass_m_e": 0.97, "mean_longitudinal_polar_phonon_meV": 25}, "structure": {"cell": {"a": 7.82, "b": 4.514, "c": 7.861, "beta": 109.36}, "sites": [["Sr", "2m", 0.2478, 0, 0.7316], ["Sr", "2n", 0.2606, 0.5, 0.2706], ["Te", "1a", 0, 0, 0], ["Te", "1e", 0.5, 0.5, 0], ["Se", "1f", 0, 0.5, 0.5], ["S", "1g", 0.5, 0, 0.5]], "relaxed_in": "r²SCAN+rVV10", "starting_structure": "a calculated one from the Alexandria database"}, "ground_state": {"method": "r²SCAN+rVV10", "program": "dft", "energy_above_hull_meV_per_atom": 32, "magnetic_order": "none"}, "notes_on_the_results": {"notes": ["ε∞ is 5.02 and ε₀ is 10.6, and 1/ε∞ − 1/ε₀, as a mean over directions, is 0.105. The longitudinal polar modes that screen most lie between 20 and 28 meV.", "Electrons, at the zone-boundary point k = (0.5, 0.5, −0.5): the conductivity mass is 0.43, and α uses ⟨√m⟩² = 0.42, over 2 bands. Summed over the polar modes, α is 1.57, and with a mean phonon of 25 meV the length √(ħ/2mω) is 19.0 Å. The polaron is bound by 40.6 meV, and its mass is 0.58. The bands' mixing, which is left out, would make the polaron heavier. By direction and band, the masses run from about 0.28 to 0.93 or more, so one mass stands for them only roughly. None of these numbers for the electrons counts as a value, since in r²SCAN+rVV10 another valley at Γ, or a flat stretch of the band, lies within 0.05 eV of their edge, and the model leaves that out.", "Holes, at Γ: the conductivity mass is 0.66, and α uses ⟨√m⟩² = 0.60, over 2 bands. Summed over the polar modes, α is 1.89, and with a mean phonon of 25 meV the length √(ħ/2mω) is 15.8 Å. The polaron is bound by 49.0 meV, and its mass is 0.97. The bands' mixing, which is left out, would make the polaron heavier. By direction and band, the masses run from about 0.22 to 1.4 or more, so one mass stands for them only roughly.", "Each band within 0.12 eV of an edge is calculated out to 0.4 Å⁻¹ from it, and interpolated smoothly between the calculated directions. The conductivity mass is from the carriers' mean squared speed in those bands, by Boltzmann's weights. Their kT is set to two fifths of the phonons' energy, so that a parabolic band's current would be carried at that energy.", "For the coupling and the range of masses, a band is taken as a parabola in each direction, which understates α and the polaron's mass where it flattens further out. Where it doesn't reach the phonons' energy, the parabola is fitted where it comes nearest to that, and is rough. In the coupling, a split-off band counts by its Boltzmann factor at 300 K, or is left out if it's over 0.04 eV away and flat in some direction. A polaron's mass is the conductivity mass times the factor that Feynman's whole solution gives for the ellipsoid that best fits its band."]}, "run_times": {"this_property": ["r²SCAN+rVV10 finite-difference Γ-point phonons with their ground state (8 atoms, 54 k-points): 32 s on 16 vCPUs (AMD EPYC).", "r²SCAN DFPT permittivity and Born charges with their ground state (8 atoms, 54 k-points, further k-points of its own for the field's response): 30 s on 16 vCPUs (Intel Xeon).", "r²SCAN+rVV10 single point with band energies, 2 runs (8 atoms, 32 k-points, bands at 105 k-points): 4 to 9 s each on 16 vCPUs.", "r²SCAN+rVV10 single point with band energies, 2 runs (8 atoms, 32 k-points, bands at 5 k-points): 7 to 10 s each on 4 vCPUs.", "Together these used 21 vCPU-minutes."]}}